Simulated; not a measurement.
{"formula": "Ba6TeS5", "space_group": "C2/m", "property": "relaxed structure and formation energy", "method": {"name": "r²SCAN+rVV10", "program": "dft", "known_error": "On compounds with a large volume per atom in our tests, it missed measured formation enthalpies by 0.06 eV per atom and volumes by 1.7% on average. Its competing phases and elements may have used any of our builds. Put on one zero, their energies agreed within 0.13 meV per atom in nine of ten, but about one magnetic run in fifty ended in another state."}, "notes": ["A learned potential took the relaxation's first steps, and DFT finished it. No distortion of lower symmetry was looked for, except any that an order of spins or orbitals brings, so the crystal may be unstable against one.", "The values with spin–orbit coupling rest on a further run, with no atom moved. All the others leave it out.", "The hull is built from a list of measured and predicted phases of these elements, in the same method. Most of those were relaxed by a learned potential and then loosely by DFT, which in a few left the potential's cell as it was.", "A label such as Ba1 counts that element's sites, in the structure's order.", "The formation energy is relative to bcc Ba, trigonal Te and orthorhombic S₈.", "Our list of phases has no other structure of this formula, so none was compared.", "The gap in r²SCAN+rVV10 is typically 20 to 30% too narrow, by our tests.", "With spin–orbit coupling a gap in r²SCAN+rVV10 is usually too narrow, so it needn't be nearer the real one than the gap without."], "values": {"formation_energy_eV_per_atom": -2.366, "energy_above_hull_meV_per_atom": 27, "cohesive_energy_eV_per_atom": 4.97, "band_gap_eV": 2.25, "gap_is_direct": false, "least_direct_gap_eV": 2.38, "density_g_per_cm3": 4.48, "volume_Å3_per_atom": 34.31, "magnetic_order": "none", "formation_energy_with_spin_orbit_eV_per_atom": -2.365, "band_gap_with_spin_orbit_eV": 2.12, "least_direct_gap_with_spin_orbit_eV": 2.24, "dimensions_of_bonding": 3, "is_polar": false, "nearest_neighbours_Å": {"Ba–S": 3.11, "Ba–Te": 3.38}, "neighbours": {"Ba1": "5 S (1 at 3.11, 2 at 3.23 and 2 at 3.25 Å) and 1 Te at 3.39 Å [BaS₅Te octahedron]", "Ba2": "5 S at 3.14 to 3.29 Å and 1 Te at 3.38 Å [BaS₅Te octahedron]", "Te": "6 Ba (4 at 3.38 and 2 at 3.39 Å)", "S1": "6 Ba (2 at 3.11 and 4 at 3.28 Å)", "S2": "6 Ba (4 at 3.22 and 2 at 3.25 Å)", "S3": "6 Ba (2 at 3.14, 2 at 3.23 and 2 at 3.29 Å)"}, "lowest_mixture_of_other_formulas": [{"formula": "BaS", "space_group": "Fm-3m", "share_of_atoms": 0.833, "formation_energy_eV_per_atom": -2.448, "structure_is_from": "the Materials Project"}, {"formula": "BaTe", "space_group": "Fm-3m", "share_of_atoms": 0.167, "formation_energy_eV_per_atom": -2.114, "structure_is_from": "the Materials Project"}], "energy_above_that_mixture_meV_per_atom": 27}, "structure": {"cell": {"a": 7.965, "b": 13.789, "c": 7.955, "beta": 109.55}, "sites": [["Ba", "4i", 0.2614, 0, 0.7402], ["Ba", "8j", 0.2397, 0.3255, 0.7443], ["Te", "2a", 0, 0, 0], ["S", "2d", 0, 0.5, 0.5], ["S", "4g", 0, 0.333, 0], ["S", "4h", 0, 0.1642, 0.5]], "relaxed_in": "r²SCAN+rVV10", "before_relaxation": {"source": "a calculated one from the Alexandria database", "space_group": "C2/m", "cell": {"a": 8.052, "b": 13.939, "c": 8.036, "beta": 109.54}, "sites": [["Ba", "4i", 0.2609, 0, 0.7398], ["Ba", "8j", 0.2397, 0.3255, 0.7449], ["Te", "2a", 0, 0, 0], ["S", "2d", 0, 0.5, 0.5], ["S", "4g", 0, 0.333, 0], ["S", "4h", 0, 0.1646, 0.5]]}}, "notes_on_the_results": {"notes": ["Through its 1 Te and 5 S, each Ba shares edges with 12 Ba, and corners with 6 Ba (Ba–S/Te–Ba 175 to 180°).", "The relaxed crystal is itself among the listed phases, one from Alexandria.", "No moments survive from a start with parallel spins.", "The band gap is indirect, from Γ to the zone-boundary point k = (0.5, 0.5, −0.5). The least direct gap lies at the zone-boundary point k = (0.5, 0.5, −0.5). Here k is in the reciprocal axes of the conventional cell."]}, "run_times": {"relaxation_and_ground_state": ["The learned potential PET-MAD, first guess at the structure, which DFT may not use (12 atoms): 10 s on 4 vCPUs (Intel Xeon).", "r²SCAN+rVV10 single point, 2 runs (12 atoms, 3×3×3 k-mesh): 9 s and 16 s (spin-polarised) on 4 vCPUs (AMD EPYC).", "r²SCAN+rVV10 single point (12 atoms, 96 k-points): 13 s on 16 vCPUs (AMD EPYC).", "r²SCAN+rVV10 relaxation (12 atoms, 3×3×3 k-mesh, 4 steps): 7 s on 16 vCPUs (AMD EPYC).", "r²SCAN+rVV10 single point with band energies, 2 runs (12 atoms, 3×3×3 k-mesh): 10 s (bands at 45 k-points) and 14 s (bands at 80 k-points) on 16 vCPUs (AMD EPYC).", "r²SCAN+rVV10 single point with band energies (12 atoms, 3×3×3 k-mesh, bands at 11 k-points): 15 s on 4 vCPUs (AMD EPYC).", "r²SCAN+rVV10+SOC single point with band energies, 2 runs (12 atoms, 3×3×3 k-mesh): 12 s (bands at 11 k-points) and 17 s (with a search for the band edges over many further k-points) on 16 vCPUs (AMD EPYC).", "Together these used 23 vCPU-minutes."]}}